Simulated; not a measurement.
{"formula": "YBiO3", "space_group": "R3c", "property": "elastic stiffness", "method": {"name": "r²SCAN, from the stresses under strains of about 1% with the atoms relaxed, at 0 K", "program": "dft", "known_error": "In our tests of r²SCAN on semiconductors and insulators without moments, the bulk modulus was typically 6% from the measured one (167 crystals), and the shear modulus 4%, mostly too high (57)."}, "notes": ["The constants are the independent ones, in Voigt's notation, with x along a and y in the plane of a and b.", "The first three moduli are a polycrystal's, as Hill's means of Reuss's and Voigt's bounds, and they give the sound speeds and the Debye temperature. The hydrostatic bulk modulus is a single crystal's, in the limit of zero pressure. The minimum conductivity is Cahill's estimate of what vibrations alone would carry in the same solid fully disordered, at high temperature, and isn't the crystal's.", "An elastically stable crystal can still have unstable vibrations.", "The values leave out spin–orbit coupling.", "The remaining notes are on the crystal's structure and ground state.", "With spin–orbit coupling a gap in r²SCAN is usually too narrow, so it needn't be nearer the real one than the gap without."], "caution": "The crystal's structure or ground state is in some doubt; see the notes after the results.", "values": {"bulk_modulus_GPa": 48.4, "shear_modulus_GPa": 26.9, "young_modulus_GPa": 68.1, "poisson_ratio": 0.27, "elastically_stable": true, "elastic_constants_GPa": {"C11": 111, "C12": 54.8, "C13": 14.7, "C33": 70.5, "C44": 27.2, "C14": 13.1}, "density_g_per_cm3": 7.23, "hydrostatic_bulk_modulus_GPa": 45.5, "bulk_modulus_bounds_GPa": [45.5, 51.3], "shear_modulus_bounds_GPa": [23.4, 30.4], "universal_anisotropy_index": 1.6, "bulk_over_shear_modulus": 1.8, "young_moduli_along_x_y_z_GPa": [68.7, 68.7, 67.9], "linear_compressibilities_along_x_y_z_per_TPa": [4.95, 4.95, 12.1], "longitudinal_sound_speed_km_per_s": 3.41, "transverse_sound_speed_km_per_s": 1.93, "mean_sound_speed_km_per_s": 2.15, "debye_temperature_K": 254, "minimum_lattice_thermal_conductivity_W_per_m_K": 0.64}, "structure": {"cell": {"a": 6.055, "c": 15.025}, "sites": [["Y", "6a", 0, 0, 0], ["Bi", "6a", 0, 0, 0.2119], ["O", "18b", 0.0464, 0.2907, 0.1118]], "relaxed_in": "r²SCAN", "starting_structure": "a calculated one from the Materials Project"}, "ground_state": {"method": "r²SCAN", "program": "dft", "energy_above_hull_meV_per_atom": 65, "magnetic_order": "none"}, "notes_on_the_results": {"notes": ["The remaining notes are on the crystal's structure and ground state.", "Another structure of this formula, one built by analogy in space group C2/c, lies 14 meV per atom below the crystal.", "Without spin–orbit coupling, a wide gap in r²SCAN of an oxide of Bi is typically within about 10% of the measured edge of absorption."]}, "run_times": {"this_property": ["r²SCAN relaxation in a fixed cell for the elastic constants, 4 runs (10 atoms, 5×5×5 k-mesh): from 10 s to 17 s (both of those: 6 steps) on 16 vCPUs (AMD EPYC), summing to 48 s.", "r²SCAN relaxation in a fixed cell for the elastic constants (10 atoms, 5×5×5 k-mesh, 1 step): 9 s on 4 vCPUs (AMD EPYC).", "Together these used 13 vCPU-minutes."]}}